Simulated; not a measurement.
{"material": "6 layers of WS₂, stacked as AbA BcB CaC AbA BcB AbA", "series": ["6 layers of WS₂: the stacking changes"], "method": "Plane-wave PAW DFT in VASP, with static nuclei and a dipole correction, for a free-standing stack. It's relaxed in r²SCAN+rVV10 at 380 eV and 12×12 k-points, and again in each of rev-vdW-DF2, optB86b-vdW and LDA, on that method's own lattice. The lattice is the lone layer's. HSE06-D3(BJ) gives single points on the r²SCAN+rVV10 structures, at 350 eV and 6×6 k-points. Levels are generalised Kohn–Sham ones, on the mesh and the lines of symmetry, or for HSE06 on its mesh and at the main method's edges and valleys. Spin–orbit coupling is left out unless it's named, and starts with spin were tried in r²SCAN+rVV10. Each layer's type of structure is assumed, and it may never have been made in that form. The stacking is chosen, and keeps its threefold symmetry. It needn't be the lowest. The FFT grids are set by hand, so that compared runs share them, and VASP warns wherever one is under its accurate size.", "definitions": "A stacking's letters are its planes' sites from the bottom, with capitals for the anions and a space between layers. Two layers are parallel if the sites run the same way from the first plane of each to its second. The binding energy is against the layers alone on the same lattice, per area of one interface, and a spacing is between the facing planes of atoms. The potential's step is the electrostatic potential in the vacuum above less that below, and so is positive where the dipole points up. An electron's vacuum level is that much higher below than above. The polarisation is the dipole per area, which is ε₀ times the step. The moved electrons are those that cross the middle of a gap as the layers are put together.", "known_errors": ["Against measurements, r²SCAN+rVV10's mean absolute error, as a share of their mean, is 16% for the steps of BN's and four dichalcogenides' parallel stacks of 2 to 6 layers (chiefly Wang et al., arXiv:2108.07659, and Cao et al., arXiv:2407.20303; 14 values, mostly too low; 18% in changes between like cases, with 13 of 16 the right way; mark met); 0.3% for hexagonal layers' lattice constants, against their bulk crystals' (11 values, mostly too high; 2.2% in changes between like cases, with 53 of 53 the right way; mark met); 1.6% for the distances between layers' middles, against their bulk crystals' (13 values, mostly too high; 3.4% in changes between like cases, with 67 of 67 the right way; mark met). The marks are our own, and were set beforehand.", "r²SCAN+rVV10's steps are 10% off measured ones in bilayers and 20% in thicker stacks, for BN and dichalcogenides. It puts MoS₂'s above those of WS₂, MoSe₂ and WSe₂, where the one study of all four puts it lowest.", "The LDA has no long-range dispersion. Its binding energies in an early sample of bilayers differ from r²SCAN+rVV10's by 34% (144 cases, mostly below, and 50% at worst).", "Band edges and gaps weren't checked against measurements. These methods' gaps, HSE06's included, are usually under a free layer's quasiparticle gap."], "layers": [{"layer": "WS₂", "structure": "trigonal prismatic (H)", "r²SCAN+rVV10": {"own_lattice_constant_A": 3.173, "strain_percent": 0.0, "size_of_its_own_step_V": 0.0}}], "each_layer_against_the_one_below": ["parallel", "parallel", "parallel", "parallel", "parallel"], "lattice_constant_A": {"r²SCAN+rVV10": 3.173, "rev-vdW-DF2": 3.17, "optB86b-vdW": 3.168, "LDA": 3.131}, "binding_energy_meV_per_A2": {"r²SCAN+rVV10": 22.39, "LDA": 12.1}, "spacings_from_the_bottom_A": {"r²SCAN+rVV10": [3.13, 3.119, 3.118, 3.119, 3.131], "rev-vdW-DF2": [3.051, 3.051, 3.051, 3.05, 3.051], "optB86b-vdW": [3.067, 3.066, 3.065, 3.065, 3.067], "LDA": [2.934, 2.94, 2.942, 2.94, 2.934]}, "potential's_step_mV": {"r²SCAN+rVV10": -165.5, "rev-vdW-DF2": -183.2, "optB86b-vdW": -172.9, "LDA": -236.3, "HSE06-D3(BJ)": -148.8}, "methods_agree_on_its_sign": "yes", "polarisation_pC_per_m": {"r²SCAN+rVV10": -1.465, "rev-vdW-DF2": -1.622, "optB86b-vdW": -1.531, "LDA": -2.092, "HSE06-D3(BJ)": -1.318}, "rise_of_the_mean_potential_at_the_atoms_from_each_layer_to_the_next_mV": {"r²SCAN+rVV10": [-46.4, -54.8, -55.3, -54.9, 45.9], "rev-vdW-DF2": [-52.2, -61.0, -61.1, -60.4, 51.4], "rev-vdW-DF2 with spin–orbit coupling": [-51.7, -60.6, -60.7, -59.8, 50.7], "optB86b-vdW": [-49.6, -57.5, -57.7, -56.9, 48.8], "LDA": [-67.1, -79.0, -78.7, -77.5, 65.9], "HSE06": [-41.7, -49.3, -49.7, -49.3, 41.1]}, "electrons_moved_up_across_each_gap_1e12_per_cm2": {"r²SCAN+rVV10": [1.64, 1.69, 1.7, 1.71, -1.65]}, "gap_eV": {"r²SCAN+rVV10": 1.158, "rev-vdW-DF2": 0.988, "rev-vdW-DF2 with spin–orbit coupling": 0.857, "optB86b-vdW": 1.024, "LDA": 0.833, "HSE06": 1.567}, "valence_and_conduction_edges_against_the_vacuum_above_eV": {"r²SCAN+rVV10": [-5.311, -4.154], "rev-vdW-DF2": [-5.346, -4.358], "rev-vdW-DF2 with spin–orbit coupling": [-5.341, -4.484], "optB86b-vdW": [-5.316, -4.292], "LDA": [-5.257, -4.424], "HSE06": [-5.513, -3.946]}, "their_places": {"r²SCAN+rVV10": ["Γ, with 0%, 3%, 15%, 35%, 38% and 9% on the layers from the bottom", "K, with 100%, 0%, 0%, 0%, 0% and 0% on the layers from the bottom"], "rev-vdW-DF2 with spin–orbit coupling": ["Γ, with 0%, 2%, 12%, 34%, 41% and 10% on the layers from the bottom", "0.53 of the way from Γ to K, with 32%, 39%, 21%, 7%, 2% and 0% on the layers from the bottom"], "HSE06": ["Γ, with 0%, 4%, 16%, 35%, 35% and 8% on the layers from the bottom", "K, with 100%, 0%, 0%, 0%, 0% and 0% on the layers from the bottom"]}, "r²SCAN+rVV10_structure": {"cell_A": [[2.7482, -1.5867, 0.0], [2.7482, 1.5867, 0.0], [0.0, 0.0, 49.0]], "fractional_positions": {"S": "0.0000 0.0000 0.1490; 0.0000 0.0000 0.2129; 0.3333 0.3333 0.2768; 0.3333 0.3333 0.3407; 0.6667 0.6667 0.4043; 0.6667 0.6667 0.4682; 0.0000 0.0000 0.5318; 0.0000 0.0000 0.5957; 0.3333 0.3333 0.6593; 0.3333 0.3333 0.7232; 0.0000 0.0000 0.7871; 0.0000 0.0000 0.8510", "W": "0.3333 0.3333 0.1810; 0.6667 0.6667 0.3087; 0.0000 0.0000 0.4362; 0.3333 0.3333 0.5637; 0.6667 0.6667 0.6913; 0.3333 0.3333 0.8190"}}, "run_times": ["r²SCAN+rVV10 relaxation in VASP, 3 runs (3 atoms): 62 to 104 s each on 8 vCPUs (AMD EPYC).", "r²SCAN+rVV10 relaxation in VASP (18 atoms): 753 s on 16 vCPUs (AMD EPYC).", "r²SCAN+rVV10 single point and bands in VASP (18 atoms): 480 s on 32 vCPUs (Intel Xeon).", "rev-vdW-DF2 relaxation in VASP, 2 runs (3 atoms): 58 to 80 s each on 8 vCPUs (AMD EPYC).", "rev-vdW-DF2 relaxation in VASP (18 atoms): 271 s on 16 vCPUs (AMD EPYC).", "rev-vdW-DF2 single point and bands in VASP (18 atoms): 283 s on 32 vCPUs (AMD EPYC).", "rev-vdW-DF2 single point and bands with spin–orbit coupling in VASP (18 atoms): 1,340 s on 32 vCPUs (AMD EPYC).", "optB86b-vdW relaxation in VASP, 2 runs (3 atoms): 81 to 82 s each on 8 vCPUs (AMD EPYC).", "optB86b-vdW relaxation in VASP (18 atoms): 503 s on 16 vCPUs (Intel Xeon).", "optB86b-vdW single point and bands in VASP (18 atoms): 165 s on 32 vCPUs (AMD EPYC).", "LDA relaxation in VASP, 2 runs (3 atoms): 35 to 49 s each on 8 vCPUs (AMD EPYC).", "LDA relaxation in VASP (18 atoms): 624 s on 16 vCPUs (AMD EPYC).", "LDA single point and bands in VASP (18 atoms): 196 s on 32 vCPUs (AMD EPYC).", "r²SCAN+rVV10 single points with spin in VASP (18 atoms): 2,244 s on 16 vCPUs (AMD EPYC).", "r²SCAN+rVV10 single points of the layers, together and alone, in VASP (18 atoms): 752 s on 16 vCPUs (AMD EPYC).", "HSE06-D3(BJ) single point in VASP (18 atoms): 2,644 s on 32 vCPUs (AMD EPYC)."]}